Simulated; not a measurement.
{"material": "amorphous Ge₅₉Ba₂₂Al₁₃Ti₆ oxide", "family": "optical oxide films and glasses", "design": {"base": "Ge", "second": "Ti", "second_percent": 6, "third": "Al", "third_percent": 13, "fourth": "Ba", "fourth_percent": 22}, "nominal_atomic_percent": {"Al": 4.79, "Ba": 8.1, "Ge": 21.73, "O": 63.17, "Ti": 2.21}, "method": "One cell of this glass, which learned potentials quenched from the melt and DFT then relaxed. One cell's values scatter about the glass's. Springs kept the hot anions from pairing. So fast a quench leaves more disorder than a real glass has, and the composition may really crystallise or unmix. VASP then calculated the cells in r²SCAN+rVV10 at one k-point, without spin. A cell counts as relaxed if no force is over 0.15 eV/Å. A learned potential proposes how the ions follow a strain or a field, and directions in which it slides are pinned. That can leave one cell's modulus a fifth too high. The moduli are Voigt's averages, an upper bound. Neighbours are counted within 1.32 times the cation's usual distance to its three nearest anions, and their means are over the cations. The mean bond length averages each kind of bond's median. The formation energy is from the elements' crystals and molecules, whose runs had their own cutoff and k-meshes, with no correction. The electrons' responses are plain r²SCAN's. The spectrum is of independent electrons on a finer mesh, with the empty bands raised by HSE06's shift. Tauc's line is fitted where α is 30,000 to 200,000 per cm, and no gap is given where it ends well below the cells' lowest transitions. The index is at 633 nm, from ε∞ in a finite field, with that spectrum's dispersion.", "check_against_measurements": {"summary": "Against measurements on dense films and bulk glasses of oxides and oxynitrides, this method's mean error, and its root-mean-square error in a change, were: density 1% low and 5% (45 cases); Young's modulus 18% low and 21% (29 cases); index 1% high and 3% (34 cases); dielectric constant κ 3% low and 37% (76 cases); Tauc gap 13% low and 23% (31 cases, and 1 with no value). Over amorphous materials of all sorts, they were 1% high and 2% for 50 bond lengths, and 1% high and 13% for 53 coordination numbers. No formation energy or thermal conductivity was compared.", "properties": {"density": {"bar": "met", "least_change_taken_as_resolved": "12%"}, "Young's modulus": {"bar": "missed, with an error in a change of 21% (23% among films), against a bar of 11% and 64% for predicting no change", "least_change_taken_as_resolved": "26%"}, "refractive index": {"bar": "missed, with an error in a change of 4.1% among films, against a bar of 3.5% and 19% for predicting no change", "least_change_taken_as_resolved": "7%"}, "dielectric constant κ": {"bar": "missed, with an error in a change of 37% (45% among films), against a bar of 15% and 90% for predicting no change", "least_change_taken_as_resolved": "57%"}, "Tauc gap": {"bar": "missed, with an error in a change of 23%, against a bar of 9% and 39% for predicting no change", "least_change_taken_as_resolved": "26%"}, "mean bond length": {"bar": "missed, with an error in a change of 2.7% among films, against a bar of 2% and 22% for predicting no change", "least_change_taken_as_resolved": "4%"}, "mean coordination number": {"bar": "missed, with an error in a change of 13% (15% among films), against a bar of 10% and 69% for predicting no change", "least_change_taken_as_resolved": "17%"}}}, "atoms_in_the_cell": {"Al": 6, "Ba": 8, "Ge": 21, "O": 63, "Ti": 2}, "density_g_per_cm3": 4.314, "youngs_modulus_gpa": 53.19, "mean_coordination": 5.027, "mean_bond_length_angstrom": 2.165, "formation_energy_ev_per_atom": -2.357, "static_dielectric_constant": 10.947, "refractive_index": 1.743, "tauc_gap_ev": 4.742, "bulk_modulus_gpa": 40.513, "shear_modulus_gpa": 20.758, "electronic_dielectric_constant": 2.968, "hse06_gap_between_levels_at_gamma_ev": 4.221, "failures": [], "structure_from_the_learned_potential": {"cubic_cell_side_angstrom": 11.535, "positions_angstrom": {"Al": [[1.826, 8.787, 8.759], [0.037, 10.907, 7.954], [6.243, 10.425, 0.363], [11.239, 9.896, 11.025], [5.747, 5.647, 1.298], [9.182, 7.274, 11.48]], "Ba": [[7.773, 7.006, 3.815], [3.501, 8.4, 5.227], [6.085, 4.19, 6.307], [2.786, 4.088, 3.126], [4.72, 0.392, 8.466], [8.313, 11.159, 5.799], [6.88, 2.625, 2.116], [0.82, 9.181, 2.765]], "Ge": [[6.262, 8.302, 7.155], [0.484, 6.761, 10.649], [9.051, 0.443, 11.511], [10.563, 2.535, 1.661], [11.081, 5.603, 1.549], [11.18, 8.203, 6.857], [0.119, 6.282, 4.428], [4.721, 8.738, 9.822], [4.51, 8.201, 1.318], [9.734, 3.826, 4.711], [2.042, 3.092, 6.616], [4.517, 3.931, 10.606], [1.64, 0.488, 0.611], [8.682, 7.024, 8.244], [4.994, 1.09, 4.635], [10.562, 3.779, 10.222], [1.987, 2.517, 9.741], [4.122, 11.043, 2.244], [2.147, 0.227, 5.773], [8.887, 9.619, 1.88], [6.633, 5.88, 9.841]], "O": [[7.382, 4.352, 10.449], [3.171, 4.096, 5.839], [6.85, 2.376, 7.997], [1.465, 1.829, 5.464], [10.22, 11.253, 10.493], [10.597, 9.832, 6.916], [9.7, 2.549, 5.93], [9.457, 3.371, 8.903], [3.875, 8.135, 11.222], [5.271, 0.141, 1.094], [7.459, 5.75, 8.138], [7.973, 10.65, 0.656], [1.669, 11.241, 7.371], [8.512, 8.001, 1.354], [1.925, 10.49, 4.654], [11.401, 5.277, 9.941], [2.734, 2.365, 8.151], [5.76, 7.682, 8.835], [10.604, 0.808, 7.798], [5.351, 2.433, 10.233], [2.745, 3.853, 10.551], [5.721, 10.112, 10.265], [2.402, 1.052, 10.643], [0.446, 1.538, 1.303], [6.602, 1.406, 5.145], [9.341, 1.141, 1.555], [8.439, 4.876, 5.064], [1.757, 7.35, 9.726], [0.176, 4.016, 1.881], [4.558, 6.705, 2.171], [5.731, 7.204, 5.922], [5.861, 9.95, 6.891], [2.7, 0.495, 2.016], [8.633, 9.805, 3.552], [1.227, 10.366, 0.327], [10.4, 7.045, 7.969], [0.252, 2.551, 9.758], [7.791, 1.234, 10.631], [10.791, 7.565, 5.275], [9.744, 5.715, 0.475], [4.834, 11.027, 3.833], [3.492, 9.334, 8.735], [8.061, 8.301, 7.209], [0.923, 6.464, 0.81], [1.37, 8.226, 7.126], [6.832, 5.085, 2.487], [10.66, 6.562, 2.959], [9.607, 3.01, 3.138], [1.741, 6.707, 4.087], [0.482, 3.587, 7.274], [0.501, 9.85, 9.315], [4.79, 4.248, 0.771], [3.454, 9.352, 2.213], [4.569, 2.361, 3.542], [5.038, 5.102, 9.386], [10.475, 9.918, 1.247], [3.871, 0.748, 5.993], [9.847, 3.094, 0.107], [6.23, 6.587, 11.417], [5.987, 9.084, 1.443], [11.359, 4.605, 4.806], [10.754, 8.054, 10.909], [8.305, 7.19, 9.968]], "Ti": [[10.542, 2.554, 7.557], [7.208, 2.704, 9.656]]}}, "structure_relaxed_by_dft": {"cubic_cell_side_angstrom": 11.44, "positions_angstrom": {"Al": [[1.84, 8.663, 8.651], [0.046, 10.832, 7.923], [6.203, 10.335, 0.361], [11.177, 9.778, 10.928], [5.704, 5.617, 1.326], [9.103, 7.186, 11.377]], "Ba": [[7.744, 7.009, 3.847], [3.449, 8.308, 5.205], [6.016, 4.177, 6.184], [2.787, 4.103, 2.994], [4.642, 0.409, 8.439], [8.3, 11.199, 5.865], [6.827, 2.599, 1.998], [0.785, 9.136, 2.799]], "Ge": [[6.248, 8.263, 7.08], [0.515, 6.659, 10.538], [8.995, 0.421, 11.386], [10.458, 2.461, 1.676], [10.983, 5.52, 1.526], [11.077, 8.129, 6.788], [0.116, 6.208, 4.387], [4.688, 8.632, 9.747], [4.448, 8.133, 1.336], [9.651, 3.793, 4.696], [1.987, 3.169, 6.54], [4.449, 3.914, 10.536], [1.655, 0.46, 0.593], [8.629, 6.881, 8.137], [4.997, 1.143, 4.603], [10.412, 3.739, 10.175], [1.927, 2.525, 9.655], [4.11, 10.971, 2.265], [2.143, 0.293, 5.742], [8.832, 9.537, 1.879], [6.549, 5.862, 9.753]], "O": [[7.275, 4.329, 10.392], [3.108, 4.18, 5.752], [6.773, 2.33, 7.905], [1.417, 1.874, 5.415], [10.167, 11.135, 10.36], [10.517, 9.766, 6.866], [9.582, 2.49, 5.89], [9.291, 3.335, 8.857], [3.784, 8.101, 11.148], [5.247, 0.158, 1.087], [7.388, 5.633, 8.04], [7.929, 10.513, 0.608], [1.673, 11.208, 7.351], [8.465, 7.905, 1.361], [1.933, 10.45, 4.629], [11.326, 5.178, 9.833], [2.705, 2.446, 8.072], [5.749, 7.589, 8.759], [10.479, 0.797, 7.741], [5.289, 2.423, 10.146], [2.667, 3.838, 10.532], [5.686, 10.007, 10.175], [2.392, 1.04, 10.519], [0.421, 1.46, 1.284], [6.602, 1.515, 5.091], [9.251, 1.061, 1.568], [8.43, 4.91, 5.115], [1.789, 7.209, 9.588], [0.174, 3.928, 1.843], [4.483, 6.636, 2.193], [5.696, 7.169, 5.849], [5.892, 9.928, 6.867], [2.694, 0.53, 2.016], [8.608, 9.75, 3.556], [1.274, 10.231, 0.31], [10.356, 6.923, 7.894], [0.185, 2.493, 9.684], [7.703, 1.189, 10.517], [10.673, 7.508, 5.2], [9.65, 5.602, 0.428], [4.86, 10.959, 3.839], [3.497, 9.21, 8.603], [8.047, 8.19, 7.112], [0.941, 6.368, 0.804], [1.371, 8.135, 7.016], [6.791, 5.058, 2.515], [10.528, 6.46, 2.931], [9.49, 2.985, 3.125], [1.723, 6.656, 4.003], [0.418, 3.609, 7.239], [0.525, 9.713, 9.226], [4.744, 4.221, 0.8], [3.414, 9.287, 2.251], [4.549, 2.379, 3.476], [4.938, 5.098, 9.316], [10.415, 9.827, 1.211], [3.862, 0.838, 5.961], [9.696, 2.999, 0.127], [6.136, 6.572, 11.345], [5.935, 9.011, 1.467], [11.305, 4.521, 4.766], [10.682, 7.948, 10.807], [8.232, 7.091, 9.862]], "Ti": [[10.412, 2.546, 7.521], [7.158, 2.687, 9.552]]}}, "run_times": ["melt and quench on the learned potential PET-MAD-S 1.6 (with VASP's single points, to correct its pressure), 6 runs (98 to 103 atoms): 8,155 to 11,718 s each on 4 vCPUs (AMD EPYC).", "r²SCAN+rVV10 relaxation in VASP, 6 runs (98 to 103 atoms): 1,591 to 5,415 s each on 16 vCPUs (AMD EPYC).", "r²SCAN response to a field in VASP, 4 runs (98 to 103 atoms): 2,145 to 3,955 s each on 16 vCPUs (AMD EPYC, Intel Xeon).", "r²SCAN+rVV10 force constants in VASP, 4 runs (98 to 103 atoms): 1,260 to 2,560 s each on 16 vCPUs (AMD EPYC, Intel Xeon).", "r²SCAN+rVV10 elastic constants in VASP, 6 runs (98 to 103 atoms): 1,905 to 5,343 s each on 16 vCPUs (AMD EPYC, Intel Xeon).", "HSE06 levels in VASP, 4 runs (98 to 103 atoms): 334 to 547 s each on 16 vCPUs (AMD EPYC, Intel Xeon).", "r²SCAN optical spectrum in VASP, 4 runs (98 to 103 atoms): 1,056 to 2,341 s each on 16 vCPUs (AMD EPYC, Intel Xeon)."]}